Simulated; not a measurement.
{"formula": "Bi3InO6", "space_group": "R-3", "property": "point defect", "of": {"defect": "N on O's site", "site": ["O", "18f", 0.0562, 0.2017, 0.3936]}, "method": {"name": "r²SCAN supercell at one k-point, searched from several starting structures in PBEsol, relaxed in VASP, given its energies by single points in our DFT code, corrected for its size, and set against HSE06's band edges", "program": "VASP 6.6.1 for the supercells' structures, with our DFT code for their energies, our DFT code for the band edges and the permittivity, and pydefect 0.10.1 for the correction", "known_error": "Twenty-four acceptors' levels were 0.26 eV from measured ones on average, and mostly too deep; formation energies were 0.5 eV off for Schottky and Frenkel pairs, nearly all in halides, and a like calculation of neutral oxygen vacancies was 0.8 eV off. All those tests but the oxygen vacancies' had VASP's energies for the supercells, and not our DFT code's. The cells weren't relaxed again in our DFT code, which would usually change the energies only slightly."}, "notes": ["Each charge's spin was chosen at a k-point that splits degenerate levels, and in PBEsol unless another came close there, so a higher one may be the true one. Only the nearest neighbours are listed, so longer bonds may be left out. In such a compound of Bi, HSE06's gap may be too wide as well as too narrow, and the levels' depths err with it. The edges' error also passes into the formation energies of charged states, and of those with a shallow or localised carrier.", "The remaining notes are on the crystal's structure and ground state.", "With spin–orbit coupling a gap in r²SCAN is usually too narrow, so it needn't be nearer the real one than the gap without."], "caution": "Some of these results are doubtful; see the notes after them.", "values": {"host_band_gap_eV": 3.38, "stable_charges": [3, 1, -1], "further_charges_may_be_stable": true, "transition_levels": [{"charges": "+3/+1", "above_valence_band_eV": null, "below_conduction_band_eV": null}, {"charges": "+1/-1", "above_valence_band_eV": null, "below_conduction_band_eV": null}], "formation_energy_with_fermi_level_at_valence_band_top_eV": {"+3": null, "+2": null, "+1": null, "-1": 4.36}, "formation_energy_with_fermi_level_in_mid_gap_eV": 2.67, "growth_for_these_energies": {"favours_the_defect": "most", "chemical_potentials_from_elements_at_0_K_eV": {"N": -1.03, "O": -2.14}, "in_equilibrium_with": ["the phases into which the crystal would decompose, in its place", "elemental Bi", "N₂ gas at 1000 K and 1 bar", "solid Bi₂O₃ from the Materials Project"]}, "unpaired_electrons": {"+3": null, "+1": null, "-1": 0}}, "structure": {"cell": {"a": 10.327, "c": 10.749}, "sites": [["Bi", "18f", 0.05, 0.2571, 0.2031], ["In", "3a", 0, 0, 0], ["In", "3b", 0, 0, 0.5], ["O", "18f", 0.0202, 0.1725, 0.8715], ["O", "18f", 0.0562, 0.2017, 0.3936]], "relaxed_in": "r²SCAN", "starting_structure": "a calculated one from the Alexandria database"}, "ground_state": {"method": "r²SCAN", "program": "our DFT code", "energy_above_hull_meV_per_atom": 59, "magnetic_order": "none"}, "notes_on_the_results": {"notes": ["Charges from +3 to −1 were calculated, in a supercell of 60 atoms whose images lie 10.3 Å apart. There, at one mean-value k-point, away from Γ, VASP relaxed 17 defect structures with PBEsol, and then, with r²SCAN, the best at each charge that the defect held. A relaxation stops, often at its first step in the second functional, once it is predicted to gain under 4 meV more in the first or 8 meV in the second, and that gain is counted. One that runs out of steps may have up to 50 meV left. The size correction (after Kumagai and Oba) uses a static permittivity of 15 to 28 by axis. Of two sites it is on the one that is lowest at a charge of −1, by 0.11 eV in PBEsol. Its other charges were started only there, and on another site its levels may differ.", "Aligned by the mean electrostatic potential, HSE06's valence-band top lies 0.45 eV below r²SCAN's, and its conduction-band bottom 0.21 eV above r²SCAN's, whose gap is 2.72 eV with the supercell's settings. These values leave out spin–orbit coupling, which narrows the ground state's gap by 0.23 eV. Unless it is said below, a deep level stays put while those edges move, so its depth changes by that edge's shift.", "The formation energies and levels are from single points in our DFT code with r²SCAN, at the same k-point, on the structures that VASP relaxed: the perfect cell's and the defect's at charges of +3, +2, +1, 0 and −1. The elements' energies are our DFT code's too, as the chemical potentials are. The structures, the spins, the orbitals that decide which states count and the trapped hole's binding are VASP's. So are r²SCAN's own gap and band edges above.", "The level (+1/−1) is where those two charges cross, but the charge 0 may be stable between them, since the search for a trapped hole found only one that has at most a quarter of its orbital on any one atom, and whose depth this method can't give. Such a carrier can still be a small polaron that one atom shares with its neighbours. By r²SCAN or r²SCAN+rVV10, with the self-interaction taken out, most that we examined had over two thirds of their orbital on seven atoms. The charge of +1 may not be stable at all, since the state at a charge of 0 may lie lower.", "At a charge of −1, it has 3 Bi at 2.19 to 2.54 Å and 1 In at 2.19 Å, where O had 2 Bi at 2.14 to 2.37 Å and 1 In at 2.19 Å. At a charge of +1, it has 3 Bi at 2.26 to 2.31 Å and 1 In at 2.29 Å, where O had 2 Bi at 2.14 to 2.37 Å and 1 In at 2.19 Å, and lies 0.4 Å off the site. At a charge of +3, with two unpaired electrons and 84% of the atoms' spin on one N and one O, it has 1 O at 1.26 Å and 1 In at 2.33 Å, where O had 2 Bi at 2.14 to 2.37 Å and 1 In at 2.19 Å (of which 2 Bi are now 2.65 to 3.25 Å away), and lies 0.3 Å off the site, and one O atom has moved 1.8 Å towards the defect's site.", "These energies put the crystal 59 meV per atom above its competing phases of other formulas, so it is taken as level with them, which narrows the chemical potentials' range or fixes them.", "These further numbers aren't settled. A state at a charge of 0 isn't counted, since a carrier might trap itself more deeply. If it is counted, then by r²SCAN's own states, at +3, +2, +1, 0 and −1, the metastable (0/−1) lies 0.90 eV above the valence-band top. At a charge of 0 the search for a trapped hole found one that is bound by 0.86 eV, but only 25% of it lies on its leading atom. The distortion that traps the hole costs 0.69 eV, so that its light would peak at 1.83 eV.", "N₂ and O₂ are taken as no richer than at 1000 K and 1 bar, and all else is at 0 K. No growth is in equilibrium with so unstable a crystal. Its own atoms' chemical potentials are on average 0.06 eV higher than those that are used, and one element's may be many times that, which would shift the formation energies, but not the levels.", "With two or more holes, this defect may have a lower structure than the search found, since the atoms around it can then bond or move in more ways than were tried. So the values that this is likeliest to change aren't given, and the others are for the structures that were found.", "The remaining notes are on the crystal's structure and ground state.", "Without spin–orbit coupling, a wide gap in r²SCAN of an oxide of Bi is typically within about 10% of the measured edge of absorption."]}, "run_times": {"this_property": ["Our DFT code, r²SCAN single point, 7 runs: from 14 s (20 atoms, 54 k-points) to 62 s (60 atoms, 1 k-point, spin-polarised, charged cell) on 4 vCPUs (Intel Xeon), summing to 4.5 min.", "Our DFT code, HSE06 single point with band energies (20 atoms, 54 k-points, bands at 3 k-points): 2.9 min on 16 vCPUs (AMD EPYC).", "Our DFT code, r²SCAN single point with band energies (20 atoms, 81 k-points, bands at 4 k-points): 11 s on 4 vCPUs (Intel Xeon 6975P-C).", "Our DFT code, r²SCAN DFPT Γ-point phonons, permittivity and Born charges with their ground state (20 atoms, 54 k-points, further k-points of its own for the field's response): 74 s on 16 vCPUs (AMD EPYC).", "pydefect, finite-size charge corrections, 26 runs: 2 to 4 s each on 4 vCPUs, summing to 72 s.", "Its runs, timed or not, include those on the perfect crystal, and any on an element, but not those behind its hull of competing phases."]}}